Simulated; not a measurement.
{"formula": "CaLaAgTeSe2", "space_group": "Cmcm", "property": "Bader charges", "method": {"name": "r²SCAN+rVV10, with Bader's analysis of the density", "program": "our DFT code", "known_error": "In our tests on over 100 crystals, our DFT code's and VASP's mean charges of an element differed by 0.01 e in the median, and by about 0.3 e at most, in perchlorates, where our DFT code's match a calculation with all the electrons."}, "notes": ["A Bader charge is not an oxidation state: in a salt it's usually smaller, and in an alloy it also counts how the atoms share the space.", "Our own script averages the atoms' charges, and gives any maximum of the density on a bond between two like atoms of a non-metal or metalloid to those atoms.", "The values leave out spin–orbit coupling.", "The remaining notes are on the crystal's structure and ground state.", "r²SCAN+rVV10 puts Cu's and Ag's filled d levels too high, so such a compound's gap is typically 0.6 to 1.1 eV too narrow, and can close."], "values": {"mean_charges_e": {"Ag": 0.0, "Ca": 1.52, "La": 1.79, "Te": -0.99, "Se": -1.16}, "mean_basin_volumes_Å3": {"Ag": 21.4, "Ca": 15.3, "La": 22.1, "Te": 40.4, "Se": 35.9}}, "structure": {"cell": {"a": 4.207, "b": 14.008, "c": 11.598}, "sites": [["Ag", "4c", 0, 0.4822, 0.25], ["Ca", "4c", 0, 0.783, 0.25], ["La", "4a", 0, 0, 0], ["Te", "4c", 0, 0.1115, 0.25], ["Se", "8f", 0, 0.3603, 0.0781]], "relaxed_in": "r²SCAN+rVV10", "starting_structure": "a calculated one from the Open Quantum Materials Database"}, "ground_state": {"method": "r²SCAN+rVV10", "program": "our DFT code", "energy_above_hull_meV_per_atom": 122, "magnetic_order": "none"}, "run_times": {"this_property": ["Our DFT code, r²SCAN+rVV10 single point with Bader charges (12 atoms, 108 k-points): 40 s on 4 vCPUs (AMD EPYC)."]}}